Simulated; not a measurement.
{"formula": "Y4ScZn", "space_group": "P4/mmm", "property": "relaxed structure and formation energy", "method": {"name": "r²SCAN", "program": "dft", "known_error": "On alloys and other crystals with few anions or none in our tests, it missed measured formation enthalpies by 0.05 eV per atom and volumes by 1.5% on average. Its competing phases and elements may have used any of our builds. Put on one zero, their energies agreed within 0.13 meV per atom in nine of ten, but about one magnetic run in fifty ended in another state."}, "notes": ["A learned potential took the relaxation's first steps, and DFT finished it. No distortion of lower symmetry was looked for, except any that an order of spins or orbitals brings, so the crystal may be unstable against one.", "The hull is built from a list of measured and predicted phases of these elements, in the same method. Most of those were relaxed by a learned potential and then loosely by DFT, which in a few left the potential's cell as it was.", "In our tests the cohesive energies of 22 transition metals missed by 0.4 eV per atom on average, and a compound carries its elements' errors in proportion.", "The states at the Fermi level are averaged over about 0.1 eV.", "A label such as Y1 counts that element's sites, in the structure's order.", "The formation energy is relative to hcp Y (ferromagnetic in r²SCAN, unlike the real metal; the moments lower that metal by about 40 meV per Y atom), hcp Sc (ferromagnetic in r²SCAN, unlike the real metal; the moments lower that metal by about 40 meV per Sc atom) and hcp Zn.", "Our list of phases has no other structure of this formula, so none was compared.", "r²SCAN can give a metal moments that are too large, or that the real one lacks, and can choose the wrong order."], "values": {"formation_energy_eV_per_atom": -0.08, "energy_above_hull_meV_per_atom": 63, "cohesive_energy_eV_per_atom": 3.74, "band_gap_eV": 0.0, "states_at_fermi_level_per_eV_per_atom": 0.98, "unenhanced_sommerfeld_coefficient_mJ_per_K2_per_mol_of_atoms": 2.32, "density_g_per_cm3": 4.53, "volume_Å3_per_atom": 28.49, "magnetic_order": "antiferromagnetic", "kind_of_order_is_decided_in_this_method": true, "net_moment_μB_per_formula_unit": 0.0, "dimensions_of_bonding": 3, "is_polar": false, "nearest_neighbours_Å": {"Y–Zn": 3.1, "Y–Sc": 3.43}, "neighbours": {"Y1": "4 Zn at 3.10 Å and 9 Y (1 at 3.54, 4 at 3.58 and 4 at 3.60 Å)", "Y2": "4 Sc at 3.43 Å and 8 Y (4 at 3.58 and 4 at 3.60 Å) [cuboctahedron]", "Sc": "8 Y at 3.43 Å and 4 Sc at 3.60 Å [cuboctahedron]", "Zn": "8 Y at 3.10 Å [cube]"}, "shortest_distances_of_other_pairs_Å": {"Zn–Zn": 3.6}, "lowest_mixture_of_other_formulas": [{"formula": "Y", "share_of_atoms": 0.5}, {"formula": "Sc2Zn", "space_group": "Pnma", "share_of_atoms": 0.25, "formation_energy_eV_per_atom": -0.295, "structure_is_from": "OQMD"}, {"formula": "Y2Zn", "space_group": "Pnma", "share_of_atoms": 0.25, "formation_energy_eV_per_atom": -0.273, "structure_is_from": "OQMD"}], "energy_above_that_mixture_meV_per_atom": 63}, "structure": {"cell": {"a": 3.601, "c": 13.18}, "sites": [["Y", "2g", 0, 0, 0.3656], ["Y", "2h", 0.5, 0.5, 0.1745], ["Sc", "1a", 0, 0, 0], ["Zn", "1d", 0.5, 0.5, 0.5]], "relaxed_in": "r²SCAN", "before_relaxation": {"source": "a calculated one from the Alexandria database", "space_group": "P4/mmm", "cell": {"a": 3.551, "c": 13.356}, "sites": [["Y", "2g", 0, 0, 0.3665], ["Y", "2h", 0.5, 0.5, 0.1706], ["Sc", "1a", 0, 0, 0], ["Zn", "1d", 0.5, 0.5, 0.5]]}}, "run_times": {"relaxation_and_ground_state": ["The learned potential PET-MAD, first guess at the structure, which DFT may not use (6 atoms): 14 s on 4 vCPUs (AMD EPYC).", "r²SCAN single point, 7 runs: from 7 s (6 atoms, 256 k-points, light settings) to 38 s (6 atoms, 512 k-points, spin-polarised) on 4 vCPUs (AMD EPYC), summing to 2.5 min.", "r²SCAN single point, 6 runs (12 atoms, spin-polarised): from 15 s (128 k-points, light settings) to 44 s (256 k-points) on 16 vCPUs (AMD EPYC), summing to 2.2 min.", "r²SCAN relaxation, 2 runs (spin-polarised): 26 s (6 atoms, 256 k-points, 7 steps) and 38 s (12 atoms, 112 k-points, 5 steps) on 16 vCPUs (AMD EPYC).", "r²SCAN single point, 4 runs (12 atoms, 128 k-points, spin-polarised, light settings): 42 to 56 s each on 4 vCPUs (AMD EPYC), summing to 3.2 min.", "r²SCAN single point with band energies (12 atoms, 256 k-points, bands at 96 k-points, spin-polarised): 29 s on 16 vCPUs (AMD EPYC).", "Together these used 83 vCPU-minutes."]}}